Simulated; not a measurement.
{"material": "amorphous SiO₂/largely crystalline HfO₂ with an oxide layer of 75% Al and 25% Ti", "family": "dipole layers between amorphous silica and largely crystalline hafnia", "design": {"dopant": "Al", "codopant": "Ti", "share": 25}, "added_cations_1e14_per_cm2": {"Al": 5.44, "Ti": 1.81}, "method": "Learned potentials made this structure. NEP89 quenched the two films, and PET-MAD relaxed them, and then, with every mass set to 25 u, melted the middle of the stack at 5000 K, held it at 3200 K for 4.5 ps, cooled it to 1400 K in 9 ps and then to 100 K, and relaxed it. r²SCAN at 500 eV (PAW, Γ point, dipole correction) then relaxed it for up to 12 steps, towards 0.12 eV/Å. Atoms tagged 0 stayed where the potentials put them, and those tagged 2 moved as one body. The undoped stacks' and crystalline oxides' values were calculated beforehand in the DFT code, with the same PAW files. A threshold shift is the vacuum step of a blank, which is the same stack with a layer of HfO₂, less this stack's.", "check_against_measurements": "This method missed its check: for six elements, differences between mean shifts were 0.32 V off, where 0.25 was allowed and predicting no change gives 0.44. That supports a large change's direction, and not its size. The other quantities are unchecked. Measured with Al alone, in other stacks: +40 mV for each 10¹⁴/cm² (Suarez-Segovia et al., IEEE Electron Device Letters), and +0.12 V for 0.56 nm of its oxide (Zheng et al., IEEE Transactions on Electron Devices, 2022). Measured with Ti alone, in other stacks: about +0.25 V for 1 nm of its oxide (Maeng et al., Applied Physics Letters 96, 082905, 2010).", "limits": "There is no silicon channel, gate metal or fixed charge, and the layer was put at the interface by hand. The potentials have no explicit long-range electrostatics. PET-MAD's energies favour large dipoles more than r²SCAN's do, so it probably exaggerates differences between layers. The slab's free faces can set its gap. The melt's height is fixed by an assumed volume for each oxide, which the added thickness mostly repeats.", "note": "This is one small glass. Its step scatters from glass to glass by 0.6 to 1.2 V, depending on the layer, so only the mean of many is a prediction. A state's shares are as the DFT code divides it among the atoms, and another division would give other shares.", "zero_of_the_shifts": "The blank only adds HfO₂ to HfO₂, which should shift nothing, yet its vacuum step lies 0.26 ± 0.05 V from that of the stack with no layer, for an unknown cause. So the zero of these shifts is unsure by about that much, and those from the blank were mostly more negative than the measured ones.", "threshold_shift_of_all_cells_V": {"mean": 0.167, "standard_error": 0.069, "cells": 128, "mean_from_the_stack_with_no_layer": 0.431}, "r2SCAN": {"vacuum_step_hafnia_less_silica_eV": -1.757, "slab_gap_eV": 3.478, "highest_filled_state_shares": {"Si": 0.02, "O": 0.95, "Hf": 0.0, "Al": 0.02, "Ti": 0.0}, "lowest_empty_state_shares": {"Si": 0.01, "O": 0.19, "Hf": 0.02, "Al": 0.01, "Ti": 0.78}, "threshold_shift_V": 0.339, "largest_force_left_eV_per_angstrom": 0.099, "dopants": {"Al": {"effective_coordination_number": 4.49, "oxygen_bond_angstrom": 1.817, "share_of_its_oxygens_on_Si": 0.26, "share_of_its_oxygens_on_Hf": 0.53}, "Ti": {"effective_coordination_number": 3.51, "oxygen_bond_angstrom": 1.827, "share_of_its_oxygens_on_Si": 0.38, "share_of_its_oxygens_on_Hf": 0.38}}, "Si_O_Si_bridges": 43, "oxygens_on_one_Si": 10, "O_O_bonds": 0}, "structure_from_the_learned_potentials": {"cell_angstrom": [10.5, 10.5, 29.0], "elements": "Si O O Si Si Si Si O O Si Si O Si O O O O O O Si O O Si O O O O Si O Si O Si O O O O O O Si O O O Si O Si O Si Si O Si O Si Si O O Si O O O O O O O Si O Si O O O O O O O O O Hf Hf Hf O O O Hf O Hf O Hf O Hf Hf Hf O O O Hf O O Hf Hf O O Hf Hf O O O Hf O O Hf O O Hf O O O O O Hf Hf O O Hf O O Hf O O Hf Hf O O O O O O O O O O O Hf O O O O O O Al Al O O O O O O O Ti Al Al Al O Al O O Ti", "tags": "000110000011010101110110011001011111011101001111100011011110010010101010121212222212222122112112112121211122111211212122112212222111211211211122111111111111111111111", "positions_angstrom": [[0.76, 0.581, 6.071], [4.452, 4.374, 8.237], [8.65, 3.185, 6.96], [3.899, 3.122, 12.193], [8.784, 5.443, 10.214], [4.683, 7.5, 6.77], [5.706, 1.906, 6.163], [0.191, 9.733, 6.777], [2.17, 0.05, 5.418], [8.631, 1.666, 6.371], [7.119, 5.119, 15.2], [4.268, 7.699, 10.572], [9.533, 9.768, 7.92], [8.664, 9.521, 12.696], [4.379, 6.017, 6.157], [1.005, 2.99, 13.934], [1.183, 1.844, 6.996], [1.715, 0.224, 10.502], [7.846, 4.519, 11.173], [7.104, 9.342, 12.715], [5.341, 3.475, 5.899], [5.481, 9.906, 9.35], [7.958, 4.166, 12.739], [3.704, 10.429, 7.673], [3.813, 7.754, 8.126], [4.08, 10.031, 11.585], [9.324, 4.787, 13.35], [9.352, 4.511, 7.564], [2.787, 3.875, 6.26], [1.948, 4.305, 14.089], [4.206, 8.718, 5.78], [6.485, 1.848, 13.381], [10.142, 9.775, 9.415], [1.734, 6.717, 18.059], [5.854, 9.009, 16.253], [9.874, 6.161, 11.264], [7.197, 1.58, 5.62], [5.712, 4.9, 16.018], [3.248, 4.328, 9.356], [6.78, 4.877, 13.625], [8.646, 0.603, 7.613], [3.792, 3.935, 10.82], [1.56, 3.396, 7.207], [2.054, 3.38, 8.753], [3.1, 7.355, 9.492], [2.405, 4.487, 15.631], [10.278, 5.994, 12.86], [3.119, 0.713, 11.044], [1.781, 8.249, 9.556], [7.62, 7.162, 7.919], [9.89, 1.242, 5.378], [4.726, 0.668, 8.703], [5.092, 9.088, 10.706], [2.878, 1.839, 12.178], [8.622, 8.436, 7.916], [0.886, 9.334, 10.344], [7.76, 6.551, 9.5], [3.941, 1.463, 9.85], [5.377, 2.573, 12.455], [9.582, 4.357, 9.16], [0.354, 4.46, 6.928], [0.63, 8.732, 11.787], [4.675, 0.869, 5.443], [4.265, 4.461, 6.612], [6.554, 8.876, 11.279], [3.661, 10.243, 6.048], [2.653, 5.818, 9.542], [8.454, 5.859, 7.335], [1.297, 5.513, 13.213], [5.608, 1.663, 7.78], [7.882, 2.564, 12.98], [6.298, 7.531, 7.032], [4.523, 6.781, 18.033], [6.471, 1.553, 23.62], [8.611, 8.962, 15.634], [5.033, 1.552, 22.094], [0.71, 1.546, 18.294], [10.289, 5.047, 22.09], [6.146, 10.301, 21.808], [8.916, 5.046, 23.558], [3.62, 6.807, 21.615], [10.283, 1.551, 22.091], [4.162, 4.01, 17.81], [5.031, 8.553, 22.1], [3.618, 10.305, 21.612], [7.619, 10.3, 23.192], [8.878, 3.292, 21.607], [3.213, 6.734, 19.565], [7.621, 6.8, 23.193], [7.622, 3.297, 23.19], [4.751, 1.664, 19.862], [1.78, 10.266, 18.121], [3.66, 8.557, 23.572], [0.69, 4.974, 18.281], [9.716, 6.631, 17.591], [8.872, 6.802, 21.608], [5.75, 8.347, 18.287], [8.556, 10.39, 19.502], [1.219, 8.552, 23.619], [7.421, 1.542, 19.794], [2.369, 6.802, 23.197], [8.489, 3.324, 19.534], [6.154, 3.3, 21.799], [9.94, 8.475, 19.838], [7.446, 5.088, 19.686], [3.256, 3.309, 19.508], [0.905, 3.299, 21.799], [6.477, 5.048, 23.62], [3.255, 10.272, 19.546], [9.725, 3.248, 17.98], [4.76, 1.786, 17.113], [2.37, 3.3, 23.194], [6.444, 0.283, 13.149], [2.224, 8.504, 19.794], [0.898, 6.802, 21.806], [7.04, 6.776, 17.921], [0.896, 10.303, 21.806], [8.542, 6.816, 19.356], [2.366, 10.303, 23.196], [8.912, 8.552, 23.563], [8.149, 3.984, 15.715], [5.861, 5.119, 18.251], [3.662, 1.552, 23.569], [3.627, 3.298, 21.611], [4.143, 3.328, 15.897], [6.146, 6.803, 21.809], [1.225, 5.049, 23.619], [10.283, 8.552, 22.092], [5.038, 5.049, 22.096], [2.111, 4.99, 19.819], [3.178, 1.682, 15.052], [9.963, 5.133, 19.872], [8.868, 10.302, 21.605], [4.732, 5.036, 19.992], [2.212, 1.55, 19.774], [6.472, 8.551, 23.622], [4.732, 8.494, 20.029], [7.434, 8.711, 19.415], [1.219, 1.555, 23.621], [9.972, 1.514, 19.959], [0.765, 8.527, 18.248], [6.16, 2.138, 14.99], [3.665, 5.051, 23.564], [8.912, 1.546, 23.565], [1.751, 3.268, 18.024], [0.695, 1.222, 16.25], [6.493, 8.243, 13.696], [10.212, 9.034, 13.192], [9.932, 10.252, 15.935], [0.398, 8.584, 16.27], [4.498, 9.969, 18.009], [6.927, 0.669, 17.473], [6.886, 3.249, 18.046], [7.825, 6.586, 15.447], [10.05, 7.296, 13.896], [0.393, 10.291, 14.228], [7.691, 2.278, 16.247], [5.377, 0.193, 16.65], [9.555, 7.438, 15.837], [7.069, 8.238, 15.274], [9.722, 10.361, 17.873], [6.01, 1.766, 18.61], [3.482, 4.024, 13.478], [8.775, 1.171, 15.578], [1.464, 1.367, 14.632]]}, "structure_after_r2SCAN": {"cell_angstrom": [10.5, 10.5, 29.0], "elements": "Si O O Si Si Si Si O O Si Si O Si O O O O O O Si O O Si O O O O Si O Si O Si O O O O O O Si O O O Si O Si O Si Si O Si O Si Si O O Si O O O O O O O Si O Si O O O O O O O O O Hf Hf Hf O O O Hf O Hf O Hf O Hf Hf Hf O O O Hf O O Hf Hf O O Hf Hf O O O Hf O O Hf O O Hf O O O O O Hf Hf O O Hf O O Hf O O Hf Hf O O O O O O O O O O O Hf O O O O O O Al Al O O O O O O O Ti Al Al Al O Al O O Ti", "tags": "000110000011010101110110011001011111011101001111100011011110010010101010121212222212222122112112112121211122111211212122112212222111211211211122111111111111111111111", "positions_angstrom": [[0.76, 0.581, 6.071], [4.452, 4.374, 8.237], [8.65, 3.185, 6.96], [3.826, 3.167, 12.19], [8.758, 5.431, 10.225], [4.683, 7.5, 6.77], [5.706, 1.906, 6.163], [0.191, 9.733, 6.777], [2.17, 0.05, 5.418], [8.631, 1.666, 6.371], [6.954, 5.096, 15.276], [4.174, 7.727, 10.587], [9.533, 9.768, 7.92], [8.543, 9.48, 12.763], [4.379, 6.017, 6.157], [0.875, 2.982, 13.966], [1.183, 1.844, 6.996], [1.691, 0.251, 10.461], [7.804, 4.535, 11.204], [6.979, 9.355, 12.801], [5.341, 3.475, 5.899], [5.457, 9.911, 9.388], [7.866, 4.201, 12.782], [3.704, 10.429, 7.673], [3.813, 7.754, 8.126], [4.018, 10.076, 11.593], [9.221, 4.817, 13.418], [9.352, 4.511, 7.564], [2.787, 3.875, 6.26], [1.838, 4.287, 14.112], [4.206, 8.718, 5.78], [6.382, 1.891, 13.416], [10.108, 9.801, 9.422], [1.444, 6.708, 18.168], [5.643, 8.967, 16.383], [9.828, 6.151, 11.298], [7.197, 1.58, 5.62], [5.535, 4.883, 16.084], [3.233, 4.351, 9.343], [6.679, 4.89, 13.681], [8.646, 0.603, 7.613], [3.749, 4.001, 10.829], [1.56, 3.396, 7.207], [2.054, 3.38, 8.753], [3.049, 7.374, 9.472], [2.285, 4.456, 15.656], [10.185, 6.006, 12.906], [3.082, 0.76, 11.014], [1.724, 8.264, 9.556], [7.62, 7.162, 7.919], [9.89, 1.242, 5.378], [4.726, 0.668, 8.703], [5.014, 9.102, 10.735], [2.814, 1.892, 12.13], [8.622, 8.436, 7.916], [0.852, 9.368, 10.35], [7.746, 6.543, 9.498], [3.934, 1.49, 9.829], [5.301, 2.619, 12.464], [9.582, 4.357, 9.16], [0.354, 4.46, 6.928], [0.569, 8.816, 11.813], [4.675, 0.869, 5.443], [4.265, 4.461, 6.612], [6.438, 8.853, 11.376], [3.661, 10.243, 6.048], [2.609, 5.834, 9.485], [8.454, 5.859, 7.335], [1.2, 5.513, 13.258], [5.608, 1.663, 7.78], [7.789, 2.602, 13.036], [6.298, 7.531, 7.032], [4.231, 6.754, 18.138], [6.112, 1.54, 23.724], [8.403, 8.95, 15.735], [4.674, 1.539, 22.199], [0.42, 1.549, 18.396], [9.929, 5.035, 22.194], [5.786, 10.288, 21.912], [8.556, 5.033, 23.663], [3.26, 6.795, 21.719], [9.924, 1.539, 22.196], [3.915, 3.945, 17.877], [4.671, 8.54, 22.204], [3.258, 10.292, 21.716], [7.259, 10.288, 23.297], [8.518, 3.279, 21.711], [2.905, 6.731, 19.66], [7.262, 6.787, 23.297], [7.262, 3.284, 23.295], [4.439, 1.668, 19.931], [1.521, 10.266, 18.21], [3.3, 8.544, 23.676], [0.391, 4.98, 18.412], [9.442, 6.664, 17.699], [8.512, 6.789, 21.712], [5.457, 8.312, 18.401], [8.247, 10.389, 19.573], [0.86, 8.54, 23.724], [7.096, 1.524, 19.922], [2.009, 6.789, 23.301], [8.169, 3.308, 19.639], [5.795, 3.287, 21.903], [9.624, 8.47, 19.947], [7.127, 5.079, 19.789], [2.956, 3.316, 19.585], [0.545, 3.287, 21.904], [6.117, 5.035, 23.724], [2.965, 10.275, 19.633], [9.424, 3.206, 18.106], [4.602, 1.75, 17.14], [2.011, 3.287, 23.298], [6.363, 0.327, 13.184], [1.91, 8.507, 19.889], [0.538, 6.789, 21.911], [6.76, 6.757, 18.013], [0.536, 10.29, 21.91], [8.236, 6.812, 19.458], [2.007, 10.29, 23.3], [8.552, 8.539, 23.667], [7.968, 3.964, 15.828], [5.573, 5.101, 18.347], [3.302, 1.54, 23.673], [3.267, 3.286, 21.715], [3.987, 3.298, 15.944], [5.787, 6.79, 21.913], [0.865, 5.036, 23.724], [9.923, 8.54, 22.196], [4.678, 5.036, 22.2], [1.793, 4.984, 19.93], [2.975, 1.662, 15.118], [9.63, 5.122, 19.979], [8.508, 10.29, 21.71], [4.405, 5.014, 20.083], [1.904, 1.557, 19.867], [6.112, 8.538, 23.727], [4.405, 8.467, 20.128], [7.126, 8.702, 19.525], [0.859, 1.542, 23.725], [9.654, 1.48, 20.058], [0.472, 8.538, 18.361], [5.999, 2.189, 15.013], [3.306, 5.038, 23.669], [8.552, 1.534, 23.67], [1.453, 3.285, 18.109], [0.454, 1.236, 16.348], [6.316, 8.312, 13.809], [10.113, 9.044, 13.211], [9.725, 10.238, 16.009], [0.195, 8.58, 16.363], [4.272, 9.984, 18.133], [6.732, 0.641, 17.601], [6.606, 3.233, 18.155], [7.651, 6.572, 15.528], [9.944, 7.313, 13.93], [0.208, 10.287, 14.32], [7.466, 2.257, 16.342], [5.19, 0.138, 16.769], [9.364, 7.443, 15.909], [6.867, 8.218, 15.388], [9.475, 10.331, 17.964], [5.732, 1.744, 18.7], [3.37, 4.017, 13.499], [8.54, 1.146, 15.661], [1.256, 1.37, 14.742]]}, "run_times": ["melt and quench of 2 cells with the learned potential PET-MAD, 64 runs (165 atoms): 2,324 to 6,083 s each on 4 vCPUs (AMD EPYC, Intel Xeon).", "r²SCAN relaxation, 128 runs (165 atoms): 109 to 715 s each on 16 vCPUs (AMD EPYC, Intel Xeon).", "HSE06 single point, 4 runs (165 atoms): 461 to 932 s each on 16 vCPUs (AMD EPYC, Intel Xeon)."]}